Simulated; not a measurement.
{"formula": "C12H15Br3", "space_group": "P-1", "property": "refractive index and optical absorption", "method": {"name": "r²SCAN+rVV10 by independent particles, moved to HSE06's gap, without excitons, local fields, phonons or spin–orbit coupling", "program": "dft", "known_error": "In our tests on three crystals of molecules or rare-gas atoms the refractive index was 6 to 9% too high, partly because their relaxed cells are denser than the measured ones."}, "notes": ["Local fields, which are strong in a molecule or a molecular ion, would lower the index most along its bonds, and can halve the birefringence.", "The onsets rest on HSE06's gap, which is too narrow in such crystals, and leave out excitons, which lower a real edge and so take back much of that error, or reverse it. In our two tests, that gap lay 0.3 and 0.4 eV above the measured edge of absorption.", "Coordinates of k are in the reciprocal axes of the conventional cell.", "The remaining notes are on the crystal's structure and ground state.", "In a crystal of molecules, the gap in r²SCAN+rVV10 was typically 35 to 45% narrower than by G₀W₀ in our tests."], "values": {"refractive_index_at_long_wavelengths": 1.83, "electronic_permittivity": 3.35, "refractive_index_at_589_nm": 1.88, "refractive_index_at_589_nm_by_polarisation": {"at 19° from a": 1.75, "at 42° from c": 1.94, "at 25° from b": 1.95}, "birefringence_at_long_wavelengths": 0.162, "birefringence_at_589_nm": 0.2, "abbe_number": 20, "onset_of_direct_absorption_at_1_per_μm_eV": 4.17, "onset_above_band_gap_eV": 0.15, "onset_of_direct_absorption_at_10_per_μm_eV": 4.31, "direct_absorption_at_589_nm_per_μm": 0, "efficiency_of_an_ideal_solar_cell_0.5_μm_thick_by_direct_absorption_percent": 0.0}, "structure": {"cell": {"a": 9.338, "b": 9.377, "c": 9.382, "alpha": 118.23, "beta": 108.58, "gamma": 101.57}, "sites": [["C", "2i", 0.0038, 0.1093, 0.362], ["C", "2i", 0.0755, 0.3045, 0.2115], ["C", "2i", 0.087, 0.8552, 0.8949], ["C", "2i", 0.1237, 0.9458, 0.8187], ["C", "2i", 0.1587, 0.8317, 0.1599], ["C", "2i", 0.2042, 0.9171, 0.0725], ["C", "2i", 0.2797, 0.0879, 0.9105], ["C", "2i", 0.3116, 0.1862, 0.8278], ["C", "2i", 0.3618, 0.0574, 0.1655], ["C", "2i", 0.4004, 0.1383, 0.0808], ["C", "2i", 0.4315, 0.7173, 0.8234], ["C", "2i", 0.4912, 0.1219, 0.3525], ["H", "2i", 0.0066, 0.9993, 0.6224], ["H", "2i", 0.0257, 0.759, 0.1], ["H", "2i", 0.0642, 0.3982, 0.1759], ["H", "2i", 0.1204, 0.3774, 0.3594], ["H", "2i", 0.1308, 0.1795, 0.3976], ["H", "2i", 0.1729, 0.2669, 0.185], ["H", "2i", 0.2127, 0.9218, 0.3083], ["H", "2i", 0.2461, 0.273, 0.844], ["H", "2i", 0.2667, 0.0948, 0.6799], ["H", "2i", 0.3372, 0.7151, 0.7176], ["H", "2i", 0.3859, 0.7119, 0.9145], ["H", "2i", 0.4082, 0.9185, 0.656], ["H", "2i", 0.4423, 0.0711, 0.418], ["H", "2i", 0.4423, 0.271, 0.8904], ["H", "2i", 0.4514, 0.7326, 0.5541], ["Br", "2i", 0.0241, 0.7128, 0.4325], ["Br", "2i", 0.2469, 0.6473, 0.1294], ["Br", "2i", 0.4399, 0.4808, 0.6884]], "relaxed_in": "r²SCAN+rVV10", "starting_structure": "a measured one from the Crystallography Open Database"}, "ground_state": {"method": "r²SCAN+rVV10", "program": "dft", "energy_above_hull_meV_per_atom": 81, "magnetic_order": "none"}, "notes_on_the_results": {"notes": ["Every transition is moved up by 0.73 eV, which makes the least direct gap 4.12 eV, as in HSE06. The band gap in HSE06 is 4.02 eV, and without phonons nothing is absorbed between the two.", "The transition across r²SCAN+rVV10's least direct gap, at a point near k = (0.02, 0.06, 0.3), is weak: its Kane energy 2|p|²/m is 0.06 eV, as a mean over polarisations. The first transition at that point whose mean Kane energy is 1 eV or more lies 0.47 eV higher.", "Some polarisation reaches 1 per μm at 4.13 eV, and at 4.32 eV all of them do, a spread of 0.20 eV. The first polarisation lies at 40° from a and the last at 51° from c, 86° apart.", "Up to 11 eV, the mean ε₂, smoothed by 0.1 eV, has peaks of 5.2 at 4.7 eV, 1.3 at 5.7 eV and 1.3 at 7.0 eV."]}, "run_times": {"this_property": ["HSE06 single point with band energies (60 atoms, 8 k-points, bands at 6 k-points): 63 s on 16 vCPUs (Intel Xeon).", "r²SCAN+rVV10 single point with independent-particle optics (60 atoms, 3×3×3 k-mesh, 232 bands, k·p interpolation between the k-points): 42 s on 16 vCPUs (Intel Xeon).", "r²SCAN+rVV10 single point with independent-particle optics (60 atoms, 3×3×3 k-mesh, 1 k-point for the optics, 85 empty bands): 29 s on 16 vCPUs (Intel Xeon).", "Together these used 36 vCPU-minutes."]}}